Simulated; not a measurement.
{"formula": "Cs2AuBr7", "space_group": "I4/mmm", "property": "refractive index and optical absorption", "method": {"name": "r²SCAN+rVV10 by independent particles, moved to HSE06's gap, without excitons, local fields, phonons or spin–orbit coupling", "program": "dft", "known_error": "In our tests on 54 crystals with direct gaps over 1.2 eV, it missed the refractive index measured below the gap by 3% on average, while Abbe numbers were about a quarter too high, and absorption near the edge was often only half the measured."}, "notes": ["Local fields, which are strong in a molecule or a molecular ion, would lower the index most along its bonds, and can halve the birefringence. If p, d or f levels of Au form a band edge, spin–orbit coupling mixes them, which can shrink the spread between polarisations.", "The onsets share the error of HSE06's gap. In our one test on a compound with trivalent Cu, Ag or Au, the mixed-valent AgO, HSE06's gap was a few tenths of an eV narrower than the measured one, though it often overstates other metals' gaps between d levels.", "Coordinates of k are in the reciprocal axes of the conventional cell.", "The remaining notes are on the crystal's structure and ground state.", "In our tests on compounds of Rh, Ir, Pd, Pt or Au with oxygen or a halogen, the gap in r²SCAN+rVV10 was typically 30 to 50% narrower than HSE06's, which may itself be too wide."], "values": {"refractive_index_at_long_wavelengths": 2.41, "electronic_permittivity": 5.83, "refractive_index_at_589_nm": 3.35, "refractive_index_at_589_nm_by_polarisation": {"across c": 3.45, "along c": 3.17}, "birefringence_at_long_wavelengths": 0.24, "birefringence_at_589_nm": 0.282, "abbe_number": null, "onset_of_direct_absorption_at_1_per_μm_eV": 2.0, "onset_above_band_gap_eV": 0.12, "onset_of_direct_absorption_at_10_per_μm_eV": 2.08, "direct_absorption_at_589_nm_per_μm": 11, "efficiency_of_an_ideal_solar_cell_0.5_μm_thick_by_direct_absorption_percent": 21.2}, "structure": {"cell": {"a": 7.983, "c": 11.236}, "sites": [["Cs", "4d", 0, 0.5, 0.25], ["Au", "2a", 0, 0, 0], ["Br", "2b", 0, 0, 0.5], ["Br", "4e", 0, 0, 0.2727], ["Br", "8h", 0.2181, 0.2181, 0]], "relaxed_in": "r²SCAN+rVV10", "starting_structure": "a calculated one from the Alexandria database"}, "ground_state": {"method": "r²SCAN+rVV10", "program": "dft", "energy_above_hull_meV_per_atom": 2, "magnetic_order": "none"}, "notes_on_the_results": {"notes": ["Every transition is moved up by 0.62 eV, which makes the least direct gap 2.00 eV, as in HSE06. The band gap in HSE06 is 1.89 eV, and without phonons nothing is absorbed between the two.", "The transition across r²SCAN+rVV10's least direct gap, at the zone-boundary point k = (0.5, 0.5, 0.5), is allowed: its Kane energy 2|p|²/m is 3.18 eV, as a mean over polarisations (4.8 across c and 0.00 along c). That is summed over the 2 transitions within about 0.03 eV of the lowest.", "Some polarisation reaches 1 per μm at 2.00 eV, and at 2.74 eV all of them do, a spread of 0.74 eV. By axis, it is first reached at 2.00 eV across c and 2.74 eV along c.", "Up to 9 eV, the mean ε₂, smoothed by 0.1 eV, has peaks of 7.8 at 2.4 eV, 11 at 2.9 eV, 4.1 at 4.2 eV and 4.4 at 8.3 eV.", "Light of 589 nm lies above the direct gap, so the index there is the real part of a complex one, which we haven't tested and which can change fast with the wavelength. The mean index doesn't rise from 656 nm to 486, where it is 3.03 and 2.54, so it has no Abbe number.", "Sunlight (AM1.5G) offers 17.3 mA/cm² above the band gap of 1.89 eV, of which a film 500 nm thick on a mirror, with no reflection at its front, absorbs 14.5 by direct transitions. With only the radiative loss of a perfect absorber with that gap, a film's efficiency would be 21.2%.", "In hindsight, the test on AgO probably shows no error of HSE06's."]}, "run_times": {"this_property": ["HSE06 single point with band energies (10 atoms, 75 k-points, bands at 7 k-points): 24 s on 16 vCPUs (AMD EPYC).", "r²SCAN+rVV10 single point with independent-particle optics (10 atoms, 75 k-points, 104 bands, k·p interpolation between the k-points): 25 s on 4 vCPUs (AMD EPYC).", "r²SCAN+rVV10 single point with independent-particle optics (10 atoms, 75 k-points, 1 k-point for the optics, 18 empty bands): 37 s on 4 vCPUs (AMD EPYC).", "Together these used 11 vCPU-minutes."]}}